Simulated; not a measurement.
{"formula": "SrRhF6", "space_group": "P-1", "property": "surface energy and band edges", "of": {"face": "(0 1 -1)", "termination": "F, with F at 0.35 Å and F at 1.12 Å beneath it as cut"}, "method": {"name": "r²SCAN on a slab", "program": "dft", "known_error": "Magnets with a gap are untested, and on ten faces of other crystals ionisation energies were on average 0.8 eV too low in r²SCAN and 0.4 eV off in HSE06, and up to 1.7 and 1.1 too low."}, "notes": ["The slab was started in the crystal's magnetic order, and no other was tried at the face.", "The band edges are the crystal's own, and leave out the face's states in the gap.", "The moments are sizes, for each element's outermost atoms, however deep those lie. Each is within a sphere whose radius is about 0.4 of its atom's shortest bond, so a change in that bond at the face changes the value by that alone.", "The cut breaks 14.2 Sr–F (2.69 to 2.71 Å) bonds per nm², for the two new faces together.", "The slab's atoms weren't shaken in DFT, so any distortion that orders the orbitals at the face may have been missed. In our tests with a U on six faces whose ions have a choice of orbitals, shaking lowered two surface energies, by 12 and 23%.", "The slab is bare and stoichiometric. A learned potential (PET-OMat) chose its cut and starting positions, from which r²SCAN relaxed it, with its middle held. A reconstruction may have been missed.", "The remaining notes are on the crystal's structure and ground state.", "r²SCAN can choose the wrong magnetic order, or give one to a crystal that really has none."], "caution": "The crystal's structure or ground state is in some doubt; see the notes after the results.", "structure": {"cell": {"a": 4.606, "b": 4.765, "c": 4.798, "alpha": 97.97, "beta": 97.88, "gamma": 98.38}, "sites": [["Sr", "1a", 0, 0, 0], ["Rh", "1h", 0.5, 0.5, 0.5], ["F", "2i", 0.1606, 0.5636, 0.2594], ["F", "2i", 0.2593, 0.1648, 0.5657], ["F", "2i", 0.4377, 0.7481, 0.8381]], "relaxed_in": "r²SCAN", "starting_structure": "a calculated one from the Materials Project", "slab": {"atoms": 160, "thickness_A": 18.0, "surface_cell": {"a": 9.97, "b": 12.55, "gamma": 115.5}}}, "values": {"surface_energy_J_per_m2": 0.25, "ionisation_energy_eV": 7.93, "electron_affinity_eV": 7.44, "gap_at_face_eV": 0.33, "filled_surface_states_above_valence_top_eV": 0.16, "tensile_surface_stress_averaged_over_directions_N_per_m": 0.8, "outer_atoms_move_out_from_slab_middle_A": {"F": -0.02}, "moment_within_spheres_of_topmost_atoms_μB": {"Rh": 0.57}, "their_moment_within_spheres_in_the_crystal_μB": {"Rh": 0.58}}, "ground_state": {"method": "r²SCAN", "program": "dft", "energy_above_hull_meV_per_atom": 0, "magnetic_order": "ferromagnetic", "kind_of_order_is_decided_in_this_method": false}, "notes_on_the_results": {"notes": ["A calculation of the band edges in HSE06 failed.", "The remaining notes are on the crystal's structure and ground state.", "The crystal's relaxation began in space group R-3m with 8 atoms in the primitive cell, and didn't keep that symmetry.", "The magnetic order is undecided, since an order that lay near or below parallel spins in rougher runs has no final run on this structure.", "Without a U, the gap in r²SCAN of a compound with moments on an open d shell can be several times too narrow.", "The ground state leaves out spin–orbit coupling, which is strong on Rh, and can change or remove the moments, and with them the order and any gap."]}, "run_times": {"this_property": ["The learned potential PET-OMat, first guess at the structure, which DFT may not use (32 atoms): 19 s on 4 vCPUs (AMD EPYC).", "The learned potential PET-OMat, screening and relaxations of candidate slabs, 4 runs: from 2.8 min (at most 96 atoms, 1 face) to 12 min (at most 200 atoms, 10 faces) on 16 vCPUs, summing to 22 min.", "r²SCAN relaxation in a fixed cell, 6 runs (spin-polarised, cell with vacuum): from 2.3 min (96 atoms, 5 k-points, 8 steps) to 5.8 min (160 atoms, 6 k-points, 7 steps) on 16 vCPUs (AMD EPYC), summing to 27 min.", "r²SCAN single point, 12 runs (spin-polarised): from 35 s (32 atoms, 90 k-points) to 4.6 min (160 atoms, 12 k-points, cell with vacuum) on 16 vCPUs (AMD EPYC), summing to 22 min.", "r²SCAN single point with band energies, 4 runs (spin-polarised): from 11 s (8 atoms, 216 k-points, bands at 1 k-point) to 8.2 min (160 atoms, 12 k-points, bands at 14 k-points, cell with vacuum) on 16 vCPUs (AMD EPYC), summing to 23 min.", "r²SCAN single point with band energies (8 atoms, 75 k-points, bands at 1 k-point, spin-polarised): 9 s on 4 vCPUs (AMD EPYC).", "HSE06 single point with band energies (8 atoms, 75 k-points, bands at 7 k-points, spin-polarised): 50 s on 16 vCPUs (Intel Xeon).", "HSE06 single point, with its SCF unconverged, 4 runs (96 atoms, 4 k-points, spin-polarised, cell with vacuum): 26 to 34 min each on 32 vCPUs, summing to 2.0 h.", "HSE06 single point, out of memory, 2 runs (96 atoms, 4 k-points, spin-polarised, cell with vacuum): 14 to 80 s each on 32 vCPUs (AMD EPYC).", "Together these used 90 vCPU-hours.", "These runs were for 3 cuts of its faces together."]}}